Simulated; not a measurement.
{"formula": "Sc7V9O24", "space_group": "P1", "property": "infrared spectrum", "method": {"name": "r²SCAN+U (U = 1 eV on V), from the harmonic vibrations at Γ and the Born charges, with those charges from Berry phases, and with the electronic permittivity in HSE06", "program": "dft", "known_error": "In our tests of r²SCAN on 200 measured infrared and Raman lines of 41 crystals, half of the frequencies were within 1.6% and nine in ten within 7%, soft ones worst, but no intensity was compared with a measurement; none of those tests was on a magnet."}, "notes": ["In our tests HSE06's electronic permittivity was 5% below the measured one in MnO, and 7 to 25% below PBEsol+U's in four oxides.", "By symmetry, the optical modes are 117A, seen in both Raman and infrared spectra.", "Only a few kinds of bond are examined in naming a mode's motion, so it may also stretch others.", "The lines are at their harmonic, transverse frequencies. Stability away from Γ wasn't calculated. Intensities are areas, averaged over directions and for a mole of the formula as it's written. A relative one has the largest as 100. Only the main shares of the kinetic energy are given.", "The remaining notes are on the crystal's structure and ground state.", "In our tests on oxides, the gap in r²SCAN with a U missed measured ones by 0.5 eV on average, and was about as often too wide as too narrow.", "r²SCAN+U can choose the wrong magnetic order, or give one to a crystal that really has none."], "caution": "Some of these results are doubtful; see the notes after them.", "structure": {"cell": {"a": 8.275, "b": 8.294, "c": 8.337, "alpha": 109.56, "beta": 109.8, "gamma": 108.78}, "sites": [["Sc", "1a", 0, 0, 0], ["Sc", "1a", 0.0405, 0.2144, 0.7518], ["Sc", "1a", 0.2498, 0.4637, 0.2855], ["Sc", "1a", 0.4938, 0.9976, 0.4994], ["Sc", "1a", 0.5287, 0.7836, 0.8189], ["Sc", "1a", 0.7466, 0.9583, 0.2851], ["Sc", "1a", 0.8196, 0.533, 0.7856], ["V", "1a", 0.0342, 0.7137, 0.2557], ["V", "1a", 0.0669, 0.4973, 0.5665], ["V", "1a", 0.2821, 0.7479, 0.0345], ["V", "1a", 0.286, 0.2492, 0.5353], ["V", "1a", 0.3151, 0.0295, 0.7827], ["V", "1a", 0.5314, 0.2784, 0.3124], ["V", "1a", 0.5671, 0.4929, 0.0681], ["V", "1a", 0.7802, 0.2508, 0.0401], ["V", "1a", 0.7881, 0.7426, 0.5316], ["O", "1a", 0.0099, 0.2604, -0.0016], ["O", "1a", 0.0136, 0.4954, 0.3151], ["O", "1a", 0.0157, 0.2185, 0.4906], ["O", "1a", 0.064, 0.9766, 0.7762], ["O", "1a", 0.0581, 0.4851, 0.8125], ["O", "1a", 0.0618, 0.7933, 0.0564], ["O", "1a", 0.2301, 0.9808, 0.5028], ["O", "1a", 0.2586, 0.2031, 0.2612], ["O", "1a", 0.2629, 0.7759, 0.787], ["O", "1a", 0.292, 0.7134, 0.2711], ["O", "1a", 0.3293, 0.5119, 0.5714], ["O", "1a", 0.3299, 0.2937, 0.8127], ["O", "1a", 0.5035, 0.6965, 0.0257], ["O", "1a", 0.5145, 0.0184, 0.2575], ["O", "1a", 0.5168, 0.5177, 0.2905], ["O", "1a", 0.5547, 0.0158, 0.7649], ["O", "1a", 0.5498, 0.287, 0.5774], ["O", "1a", 0.5456, 0.2291, 0.0674], ["O", "1a", 0.7396, 0.7394, 0.7533], ["O", "1a", 0.7491, 0.9756, 0.5454], ["O", "1a", 0.7744, 0.4727, -0.0041], ["O", "1a", 0.7922, 0.0247, 0.082], ["O", "1a", 0.8149, 0.505, 0.5158], ["O", "1a", 0.8297, 0.7479, 0.3082]], "relaxed_in": "r²SCAN+U (U = 1 eV on V)", "starting_structure": "a calculated one from the Materials Project"}, "values": {"infrared_active_lines": 117, "strongest_line_cm-1": 409, "its_intensity_km_per_mol": 3366, "total_intensity_km_per_mol": 40056, "highest_polar_longitudinal_frequency_cm-1": 738, "lines": [{"frequency_cm-1": 159, "symmetry": "A", "relative_intensity": 1, "raman_active": true, "kinetic_energy": "V 64%, Sc 20%, O 16%"}, {"frequency_cm-1": 166, "symmetry": "A", "relative_intensity": 0, "raman_active": true, "kinetic_energy": "V 67%, O 19%"}, {"frequency_cm-1": 170, "symmetry": "A", "relative_intensity": 0, "raman_active": true, "kinetic_energy": "Sc 51%, V 31%, O 18%"}, {"frequency_cm-1": 172, "symmetry": "A", "relative_intensity": 0, "raman_active": true, "kinetic_energy": "V 46%, Sc 33%, O 21%"}, {"frequency_cm-1": 174, "symmetry": "A", "relative_intensity": 0, "raman_active": true, "kinetic_energy": "Sc 54%, V 25%, O 21%"}, {"frequency_cm-1": 175, "symmetry": "A", "relative_intensity": 0, "raman_active": true, "kinetic_energy": "V 45%, Sc 36%, O 19%"}, {"frequency_cm-1": 179, "symmetry": "A", "relative_intensity": 1, "raman_active": true, "kinetic_energy": "V 66%, Sc 18%, O 16%"}, {"frequency_cm-1": 189, "symmetry": "A", "relative_intensity": 0, "raman_active": true, "kinetic_energy": "V 45%, Sc 40%, O 15%"}, {"frequency_cm-1": 190, "symmetry": "A", "relative_intensity": 0, "raman_active": true, "kinetic_energy": "V 54%, Sc 30%, O 17%"}, {"frequency_cm-1": 194, "symmetry": "A", "relative_intensity": 0, "raman_active": true, "kinetic_energy": "Sc 43%, V 42%, O 15%"}, {"frequency_cm-1": 198, "symmetry": "A", "relative_intensity": 0, "raman_active": true, "kinetic_energy": "Sc 42%, V 41%, O 17%"}, {"frequency_cm-1": 199, "symmetry": "A", "relative_intensity": 0, "raman_active": true, "kinetic_energy": "V 46%, Sc 37%, O 17%"}, {"frequency_cm-1": 204, "symmetry": "A", "relative_intensity": 3, "raman_active": true, "kinetic_energy": "V 55%, Sc 27%, O 18%"}, {"frequency_cm-1": 210, "symmetry": "A", "relative_intensity": 2, "raman_active": true, "kinetic_energy": "V 67%, O 19%"}, {"frequency_cm-1": 212, "symmetry": "A", "relative_intensity": 2, "raman_active": true, "kinetic_energy": "V 45%, Sc 35%, O 20%"}, {"frequency_cm-1": 213, "symmetry": "A", "relative_intensity": 2, "raman_active": true, "kinetic_energy": "V 65%, O 19%, Sc 16%"}, {"frequency_cm-1": 232, "symmetry": "A", "relative_intensity": 2, "raman_active": true, "kinetic_energy": "V 49%, Sc 34%, O 17%"}, {"frequency_cm-1": 237, "symmetry": "A", "relative_intensity": 2, "raman_active": true, "kinetic_energy": "Sc 57%, O 22%, V 21%"}, {"frequency_cm-1": 240, "symmetry": "A", "relative_intensity": 2, "raman_active": true, "kinetic_energy": "Sc 44%, V 37%, O 19%"}, {"frequency_cm-1": 241, "symmetry": "A", "relative_intensity": 0, "raman_active": true, "kinetic_energy": "Sc 42%, V 38%, O 20%"}, {"frequency_cm-1": 242, "symmetry": "A", "relative_intensity": 0, "raman_active": true, "kinetic_energy": "V 52%, Sc 29%, O 19%"}, {"frequency_cm-1": 246, "symmetry": "A", "relative_intensity": 0, "raman_active": true, "kinetic_energy": "V 62%, Sc 23%"}, {"frequency_cm-1": 250, "symmetry": "A", "relative_intensity": 1, "raman_active": true, "kinetic_energy": "Sc 54%, V 32%"}, {"frequency_cm-1": 254, "symmetry": "A", "relative_intensity": 2, "raman_active": true, "kinetic_energy": "V 56%, Sc 28%, O 15%"}, {"frequency_cm-1": 255, "symmetry": "A", "relative_intensity": 0, "raman_active": true, "kinetic_energy": "V 47%, Sc 37%, O 16%"}, {"frequency_cm-1": 258, "symmetry": "A", "relative_intensity": 3, "raman_active": true, "kinetic_energy": "V 48%, Sc 29%, O 23%"}, {"frequency_cm-1": 264, "symmetry": "A", "relative_intensity": 0, "raman_active": true, "kinetic_energy": "V 49%, Sc 32%, O 19%"}, {"frequency_cm-1": 266, "symmetry": "A", "relative_intensity": 0, "raman_active": true, "kinetic_energy": "V 45%, Sc 30%, O 25%"}, {"frequency_cm-1": 269, "symmetry": "A", "relative_intensity": 2, "raman_active": true, "kinetic_energy": "V 53%, Sc 29%, O 18%"}, {"frequency_cm-1": 271, "symmetry": "A", "relative_intensity": 0, "raman_active": true, "kinetic_energy": "Sc 43%, V 39%, O 17%"}, {"frequency_cm-1": 306, "symmetry": "A", "relative_intensity": 2, "raman_active": true, "kinetic_energy": "V 50%, O 35%"}, {"frequency_cm-1": 306, "symmetry": "A", "relative_intensity": 13, "raman_active": true, "kinetic_energy": "O 36%, Sc 35%, V 29%"}, {"frequency_cm-1": 309, "symmetry": "A", "relative_intensity": 2, "raman_active": true, "kinetic_energy": "V 41%, O 32%, Sc 27%"}, {"frequency_cm-1": 313, "symmetry": "A", "relative_intensity": 1, "raman_active": true, "kinetic_energy": "Sc 46%, O 32%, V 22%"}, {"frequency_cm-1": 314, "symmetry": "A", "relative_intensity": 2, "raman_active": true, "kinetic_energy": "V 43%, O 41%, Sc 16%"}, {"frequency_cm-1": 316, "symmetry": "A", "relative_intensity": 1, "raman_active": true, "kinetic_energy": "Sc 43%, O 37%, V 20%"}, {"frequency_cm-1": 322, "symmetry": "A", "relative_intensity": 1, "raman_active": true, "kinetic_energy": "O 40%, V 33%, Sc 27%"}, {"frequency_cm-1": 323, "symmetry": "A", "relative_intensity": 3, "raman_active": true, "kinetic_energy": "V 41%, O 36%, Sc 23%"}, {"frequency_cm-1": 325, "symmetry": "A", "relative_intensity": 0, "raman_active": true, "kinetic_energy": "O 39%, Sc 32%, V 29%"}, {"frequency_cm-1": 327, "symmetry": "A", "relative_intensity": 1, "raman_active": true, "kinetic_energy": "O 47%, V 27%, Sc 26%"}, {"frequency_cm-1": 328, "symmetry": "A", "relative_intensity": 0, "raman_active": true, "kinetic_energy": "V 43%, O 32%, Sc 25%"}, {"frequency_cm-1": 331, "symmetry": "A", "relative_intensity": 10, "raman_active": true, "kinetic_energy": "O 43%, Sc 31%, V 27%"}, {"frequency_cm-1": 339, "symmetry": "A", "relative_intensity": 2, "raman_active": true, "kinetic_energy": "O 69%, Sc 20%"}, {"frequency_cm-1": 344, "symmetry": "A", "relative_intensity": 6, "raman_active": true, "kinetic_energy": "O 75%", "motion": "stretches V–O"}, {"frequency_cm-1": 345, "symmetry": "A", "relative_intensity": 7, "raman_active": true, "kinetic_energy": "O 58%, Sc 27%, V 15%"}, {"frequency_cm-1": 353, "symmetry": "A", "relative_intensity": 9, "raman_active": true, "kinetic_energy": "O 75%"}, {"frequency_cm-1": 356, "symmetry": "A", "relative_intensity": 11, "raman_active": true, "kinetic_energy": "O 79%", "motion": "stretches V–O and Sc–O"}, {"frequency_cm-1": 358, "symmetry": "A", "relative_intensity": 6, "raman_active": true, "kinetic_energy": "O 75%", "motion": "stretches V–O"}, {"frequency_cm-1": 361, "symmetry": "A", "relative_intensity": 32, "raman_active": true, "kinetic_energy": "O 69%, V 17%", "motion": "stretches V–O"}, {"frequency_cm-1": 366, "symmetry": "A", "relative_intensity": 6, "raman_active": true, "kinetic_energy": "O 74%, V 22%", "motion": "stretches V–O"}, {"frequency_cm-1": 368, "symmetry": "A", "relative_intensity": 8, "raman_active": true, "kinetic_energy": "O 77%", "motion": "stretches V–O and Sc–O"}, {"frequency_cm-1": 369, "symmetry": "A", "relative_intensity": 56, "raman_active": true, "kinetic_energy": "O 75%", "motion": "stretches V–O and Sc–O"}, {"frequency_cm-1": 370, "symmetry": "A", "relative_intensity": 6, "raman_active": true, "kinetic_energy": "O 72%, V 18%", "motion": "stretches V–O"}, {"frequency_cm-1": 373, "symmetry": "A", "relative_intensity": 33, "raman_active": true, "kinetic_energy": "O 79%"}, {"frequency_cm-1": 375, "symmetry": "A", "relative_intensity": 21, "raman_active": true, "kinetic_energy": "O 79%", "motion": "stretches V–O"}, {"frequency_cm-1": 379, "symmetry": "A", "relative_intensity": 19, "raman_active": true, "kinetic_energy": "O 76%"}, {"frequency_cm-1": 380, "symmetry": "A", "relative_intensity": 8, "raman_active": true, "kinetic_energy": "O 80%", "motion": "stretches Sc–O and V–O"}, {"frequency_cm-1": 383, "symmetry": "A", "relative_intensity": 31, "raman_active": true, "kinetic_energy": "O 84%", "motion": "stretches V–O"}, {"frequency_cm-1": 387, "symmetry": "A", "relative_intensity": 7, "raman_active": true, "kinetic_energy": "O 79%, V 17%", "motion": "stretches V–O"}, {"frequency_cm-1": 389, "symmetry": "A", "relative_intensity": 28, "raman_active": true, "kinetic_energy": "O 85%", "motion": "stretches V–O"}, {"frequency_cm-1": 392, "symmetry": "A", "relative_intensity": 20, "raman_active": true, "kinetic_energy": "O 86%", "motion": "stretches V–O"}, {"frequency_cm-1": 396, "symmetry": "A", "relative_intensity": 26, "raman_active": true, "kinetic_energy": "O 72%", "motion": "stretches V–O"}, {"frequency_cm-1": 398, "symmetry": "A", "relative_intensity": 25, "raman_active": true, "kinetic_energy": "O 79%", "motion": "stretches Sc–O and V–O"}, {"frequency_cm-1": 404, "symmetry": "A", "relative_intensity": 41, "raman_active": true, "kinetic_energy": "O 78%", "motion": "stretches Sc–O and V–O"}, {"frequency_cm-1": 406, "symmetry": "A", "relative_intensity": 11, "raman_active": true, "kinetic_energy": "O 78%", "motion": "stretches V–O and Sc–O"}, {"frequency_cm-1": 409, "symmetry": "A", "relative_intensity": 100, "raman_active": true, "kinetic_energy": "O 79%, V 16%", "motion": "stretches V–O"}, {"frequency_cm-1": 411, "symmetry": "A", "relative_intensity": 96, "raman_active": true, "kinetic_energy": "O 75%", "motion": "stretches V–O and Sc–O"}, {"frequency_cm-1": 416, "symmetry": "A", "relative_intensity": 7, "raman_active": true, "kinetic_energy": "O 62%, Sc 19%, V 19%", "motion": "stretches Sc–O"}, {"frequency_cm-1": 417, "symmetry": "A", "relative_intensity": 27, "raman_active": true, "kinetic_energy": "O 77%", "motion": "stretches V–O and Sc–O"}, {"frequency_cm-1": 419, "symmetry": "A", "relative_intensity": 45, "raman_active": true, "kinetic_energy": "O 81%", "motion": "stretches Sc–O and V–O"}, {"frequency_cm-1": 421, "symmetry": "A", "relative_intensity": 66, "raman_active": true, "kinetic_energy": "O 61%, V 24%", "motion": "stretches V–O"}, {"frequency_cm-1": 425, "symmetry": "A", "relative_intensity": 11, "raman_active": true, "kinetic_energy": "O 60%, V 21%, Sc 20%"}, {"frequency_cm-1": 426, "symmetry": "A", "relative_intensity": 28, "raman_active": true, "kinetic_energy": "O 69%, Sc 16%", "motion": "stretches Sc–O and V–O"}, {"frequency_cm-1": 428, "symmetry": "A", "relative_intensity": 18, "raman_active": true, "kinetic_energy": "O 54%, V 28%, Sc 18%", "motion": "stretches V–O and Sc–O"}, {"frequency_cm-1": 432, "symmetry": "A", "relative_intensity": 55, "raman_active": true, "kinetic_energy": "O 52%, Sc 25%, V 23%"}, {"frequency_cm-1": 436, "symmetry": "A", "relative_intensity": 2, "raman_active": true, "kinetic_energy": "Sc 36%, V 34%, O 30%"}, {"frequency_cm-1": 437, "symmetry": "A", "relative_intensity": 69, "raman_active": true, "kinetic_energy": "O 70%, Sc 15%", "motion": "stretches V–O and Sc–O"}, {"frequency_cm-1": 439, "symmetry": "A", "relative_intensity": 27, "raman_active": true, "kinetic_energy": "O 58%, Sc 25%, V 17%", "motion": "stretches Sc–O and V–O"}, {"frequency_cm-1": 445, "symmetry": "A", "relative_intensity": 2, "raman_active": true, "kinetic_energy": "O 77%, Sc 15%", "motion": "stretches V–O and Sc–O"}, {"frequency_cm-1": 448, "symmetry": "A", "relative_intensity": 3, "raman_active": true, "kinetic_energy": "O 82%", "motion": "stretches Sc–O"}, {"frequency_cm-1": 450, "symmetry": "A", "relative_intensity": 3, "raman_active": true, "kinetic_energy": "O 80%", "motion": "stretches V–O"}, {"frequency_cm-1": 455, "symmetry": "A", "relative_intensity": 4, "raman_active": true, "kinetic_energy": "O 85%", "motion": "stretches V–O and Sc–O"}, {"frequency_cm-1": 458, "symmetry": "A", "relative_intensity": 31, "raman_active": true, "kinetic_energy": "O 85%", "motion": "stretches Sc–O and V–O"}, {"frequency_cm-1": 461, "symmetry": "A", "relative_intensity": 2, "raman_active": true, "kinetic_energy": "O 79%, V 19%", "motion": "stretches V–O"}, {"frequency_cm-1": 462, "symmetry": "A", "relative_intensity": 12, "raman_active": true, "kinetic_energy": "O 86%", "motion": "stretches Sc–O and V–O"}, {"frequency_cm-1": 479, "symmetry": "A", "relative_intensity": 8, "raman_active": true, "kinetic_energy": "O 96%"}, {"frequency_cm-1": 484, "symmetry": "A", "relative_intensity": 1, "raman_active": true, "kinetic_energy": "O 93%", "motion": "stretches V–O and Sc–O"}, {"frequency_cm-1": 487, "symmetry": "A", "relative_intensity": 2, "raman_active": true, "kinetic_energy": "O 93%", "motion": "stretches Sc–O and V–O"}, {"frequency_cm-1": 493, "symmetry": "A", "relative_intensity": 3, "raman_active": true, "kinetic_energy": "O 92%", "motion": "stretches V–O and Sc–O"}, {"frequency_cm-1": 495, "symmetry": "A", "relative_intensity": 2, "raman_active": true, "kinetic_energy": "O 92%", "motion": "stretches Sc–O and V–O"}, {"frequency_cm-1": 499, "symmetry": "A", "relative_intensity": 2, "raman_active": true, "kinetic_energy": "O 86%", "motion": "stretches Sc–O"}, {"frequency_cm-1": 503, "symmetry": "A", "relative_intensity": 3, "raman_active": true, "kinetic_energy": "O 90%", "motion": "stretches V–O"}, {"frequency_cm-1": 504, "symmetry": "A", "relative_intensity": 0, "raman_active": true, "kinetic_energy": "O 92%", "motion": "stretches V–O and Sc–O"}, {"frequency_cm-1": 509, "symmetry": "A", "relative_intensity": 6, "raman_active": true, "kinetic_energy": "O 91%", "motion": "stretches Sc–O and V–O"}, {"frequency_cm-1": 512, "symmetry": "A", "relative_intensity": 1, "raman_active": true, "kinetic_energy": "O 94%", "motion": "stretches V–O and Sc–O"}, {"frequency_cm-1": 519, "symmetry": "A", "relative_intensity": 0, "raman_active": true, "kinetic_energy": "O 91%", "motion": "stretches V–O and Sc–O"}, {"frequency_cm-1": 527, "symmetry": "A", "relative_intensity": 4, "raman_active": true, "kinetic_energy": "O 94%", "motion": "stretches Sc–O and V–O"}, {"frequency_cm-1": 528, "symmetry": "A", "relative_intensity": 0, "raman_active": true, "kinetic_energy": "O 92%", "motion": "stretches Sc–O"}, {"frequency_cm-1": 529, "symmetry": "A", "relative_intensity": 0, "raman_active": true, "kinetic_energy": "O 94%", "motion": "stretches Sc–O and V–O"}, {"frequency_cm-1": 549, "symmetry": "A", "relative_intensity": 1, "raman_active": true, "kinetic_energy": "O 96%", "motion": "stretches Sc–O and V–O"}, {"frequency_cm-1": 551, "symmetry": "A", "relative_intensity": 0, "raman_active": true, "kinetic_energy": "O 95%", "motion": "stretches Sc–O and V–O"}, {"frequency_cm-1": 557, "symmetry": "A", "relative_intensity": 5, "raman_active": true, "kinetic_energy": "O 93%", "motion": "stretches V–O and Sc–O"}, {"frequency_cm-1": 570, "symmetry": "A", "relative_intensity": 0, "raman_active": true, "kinetic_energy": "O 92%", "motion": "stretches V–O and Sc–O"}, {"frequency_cm-1": 576, "symmetry": "A", "relative_intensity": 0, "raman_active": true, "kinetic_energy": "O 89%", "motion": "stretches V–O and Sc–O"}, {"frequency_cm-1": 583, "symmetry": "A", "relative_intensity": 0, "raman_active": true, "kinetic_energy": "O 88%", "motion": "stretches V–O and Sc–O"}, {"frequency_cm-1": 594, "symmetry": "A", "relative_intensity": 0, "raman_active": true, "kinetic_energy": "O 90%", "motion": "stretches V–O and Sc–O"}, {"frequency_cm-1": 616, "symmetry": "A", "relative_intensity": 12, "raman_active": true, "kinetic_energy": "O 90%", "motion": "stretches V–O"}, {"frequency_cm-1": 622, "symmetry": "A", "relative_intensity": 5, "raman_active": true, "kinetic_energy": "O 94%", "motion": "stretches V–O and Sc–O"}, {"frequency_cm-1": 628, "symmetry": "A", "relative_intensity": 12, "raman_active": true, "kinetic_energy": "O 90%", "motion": "stretches V–O and Sc–O"}, {"frequency_cm-1": 633, "symmetry": "A", "relative_intensity": 5, "raman_active": true, "kinetic_energy": "O 97%", "motion": "stretches V–O and Sc–O"}, {"frequency_cm-1": 634, "symmetry": "A", "relative_intensity": 8, "raman_active": true, "kinetic_energy": "O 91%", "motion": "stretches V–O"}, {"frequency_cm-1": 644, "symmetry": "A", "relative_intensity": 2, "raman_active": true, "kinetic_energy": "O 97%", "motion": "stretches Sc–O"}, {"frequency_cm-1": 653, "symmetry": "A", "relative_intensity": 2, "raman_active": true, "kinetic_energy": "O 90%", "motion": "stretches V–O"}, {"frequency_cm-1": 658, "symmetry": "A", "relative_intensity": 0, "raman_active": true, "kinetic_energy": "O 91%", "motion": "stretches Sc–O and V–O"}, {"frequency_cm-1": 666, "symmetry": "A", "relative_intensity": 1, "raman_active": true, "kinetic_energy": "O 91%", "motion": "stretches V–O and Sc–O"}, {"frequency_cm-1": 671, "symmetry": "A", "relative_intensity": 5, "raman_active": true, "kinetic_energy": "O 91%", "motion": "stretches Sc–O and V–O"}, {"frequency_cm-1": 675, "symmetry": "A", "relative_intensity": 1, "raman_active": true, "kinetic_energy": "O 90%", "motion": "stretches Sc–O"}]}, "ground_state": {"method": "r²SCAN+U", "program": "dft", "energy_above_hull_meV_per_atom": 13, "magnetic_order": "ferromagnetic", "kind_of_order_is_decided_in_this_method": false}, "notes_on_the_results": {"notes": ["The second strongest line, at 411 cm⁻¹, is 96% as strong as the strongest, so a small error could make them change places.", "The Born charges, as means over directions and each element's atoms, are 3.88 for Sc, 3.43 for V and −2.42 for O. A line's dipole needn't follow from the mean Born charges, since their principal values run from 2.98 to 4.82 for Sc, from 2.05 to 4.66 for V and from −3.33 to −1.75 for O.", "The remaining notes are on the crystal's structure and ground state.", "The magnetic order is undecided, since the lowest states are too close to rank with confidence.", "The gap depends on the order: in r²SCAN+U and on the same k-points, another state, with opposed spins and no net moment, has a gap that is 0.09 eV wider."]}, "run_times": {"this_property": ["r²SCAN+U finite-difference Γ-point phonons with their ground state (40 atoms, 4×4×4 k-mesh, spin-polarised): 11 min on one H100 GPU.", "r²SCAN+U single point with Berry-phase polarisation, 92 runs (40 atoms, 5×5×5 k-mesh, spin-polarised): 10 to 12 s each on one H100 GPU, summing to 16 min.", "r²SCAN+U single point with Berry-phase polarisation, 149 runs (40 atoms, 5×5×5 k-mesh, spin-polarised): 1.8 to 12 min each on 16 vCPUs, summing to 8.5 h.", "HSE06 single point (40 atoms, 3×3×3 k-mesh, spin-polarised): 98 min on 16 vCPUs (AMD EPYC).", "HSE06 DFPT permittivity and Born charges with their ground state (40 atoms, 3×3×3 k-mesh, further k-points of its own for the field's response, spin-polarised): 43 min on 32 vCPUs (AMD EPYC).", "Together these used 186 vCPU-hours and 27 min of an H100."]}}